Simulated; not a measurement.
{"formula": "WS2", "space_group": "P6_3/mmc", "property": "point defect", "of": {"defect": "Mg on W's site"}, "method": {"name": "HSE06 supercell at one k-point, with the atoms relaxed from where r²SCAN+rVV10 left them after a search in PBEsol, and corrected for its size, with r²SCAN+rVV10's changes of energy in a larger supercell of 114 atoms", "program": "VASP 6.6.1, with our DFT code for the band gap and the permittivities, and pydefect 0.10.1 for the correction", "known_error": "This sort of defect wasn't checked systematically, but donors' levels deeper than 0.1 eV were 0.3 eV from measured ones on average, and anion vacancies' 0.5 eV; those tests had no larger supercell and no relaxation in the hybrid. This method failed a later check on impurities of many sorts, though it would have passed without the cases in Ge. It missed 11 of 52 measured levels, and we allowed at most a fifth. With each missed one put at a band edge, it was off by 17% of the gap on average, and a guess of mid-gap by 24%. That leaves out 54 more, which it hadn't settled or hadn't been run for. Of the 33 in hosts other than Ge it missed 2, and was off by 9%, against that guess's 24%."}, "notes": ["Charges from +2 to −2 were calculated, in a supercell of 54 atoms whose images lie 9.5 Å apart. There, at one mean-value k-point, away from Γ, VASP relaxed 20 defect structures with PBEsol, and then, with r²SCAN+rVV10, the best at each charge that the defect held. A relaxation stops, often at its first step in the second functional, once it is predicted to gain under 4 meV more in the first or 8 meV in the second, and that gain is counted. One that runs out of steps may have up to 50 meV left. The size correction (after Kumagai and Oba) uses a static permittivity of 5.4 to 13.3 by axis.", "The remaining notes are on the crystal's structure and ground state.", "The gap in r²SCAN+rVV10 is typically 20 to 30% too narrow, by our tests."], "caution": "Some of these results are doubtful; see the notes after them.", "structure": {"cell": {"a": 3.17, "c": 12.492}, "sites": [["W", "2c", "1/3", "2/3", 0.25], ["S", "4f", "1/3", "2/3", 0.6249]], "relaxed_in": "r²SCAN+rVV10", "starting_structure": "a measured one from the Crystallography Open Database"}, "values": {"host_band_gap_eV": 1.59, "stable_charges": [0, -1, -2], "further_charges_may_be_stable": true, "transition_levels": [{"charges": "0/-1", "above_valence_band_eV": 0.29, "below_conduction_band_eV": 1.3}, {"charges": "-1/-2", "above_valence_band_eV": 1.01, "below_conduction_band_eV": 0.58}], "capture_of_a_carrier": {"charge_before": -2, "captures": "hole", "zero_phonon_line_eV": 1.01, "relaxation_energy_eV": 0.04, "mean_phonon_energy_meV": null, "huang_rhys_factor": null, "classical_barrier_to_nonradiative_capture_eV": null, "emission_peak_if_radiative_eV": 0.97, "emission_width_at_300_K_eV": 0.11}}, "ground_state": {"method": "r²SCAN+rVV10", "program": "our DFT code", "energy_above_hull_meV_per_atom": 0, "magnetic_order": "none"}, "notes_on_the_results": {"notes": ["VASP then relaxed the perfect cell and four of the defect's structures in HSE06, on the same lattice but without dispersion forces. The perfect cell's atoms moved by up to 0.02 Å, which gained 0.13 eV, and the defect's structures were given the same moves beforehand. The valence-band top is the perfect cell's highest level, moved by r²SCAN's step from its k-point to the true top. The gap of 1.59 eV is HSE06's by our DFT code on r²SCAN's structure, plus the 0.01 eV by which relaxing widened it at the cell's k-point. These values leave out spin–orbit coupling, which narrows the ground state's gap by 0.05 eV.", "With r²SCAN+rVV10, VASP also relaxed the states that are stable or nearly so in a larger supercell, of 114 atoms whose images lie 13.8 Å apart, and corrected them likewise. That changed their energies by −0.10 eV at 0, −0.14 eV at −1 and −0.21 eV at −2. HSE06 wasn't run in that cell, and its energies at those charges are given the same changes.", "As the Fermi level rises through the gap, the defect's charge goes from 0 to −1, then −2. (0/−1) lies 0.29 eV above the valence-band top and 1.30 eV below the conduction-band bottom. (−1/−2) lies 1.01 eV above the valence-band top and 0.58 eV below the conduction-band bottom. No positive state was found to be stable in the gap.", "Counting from the valence-band top, the study from r²SCAN+rVV10's energies, in HSE06's gap of 1.58 eV on r²SCAN's structure, has (0/−1) at 0.32 eV; (−1/−2) at 0.93 eV.", "At a charge of −2, it has 6 S at 2.47 Å, where W had 6 S at 2.40 Å. At a charge of −1, with one unpaired electron and 84% of the atoms' spin on five W, it has 6 S at 2.48 Å, where W had 6 S at 2.40 Å. At a charge of 0, with two unpaired electrons and 89% of the atoms' spin on six W, it has 6 S at 2.48 Å, where W had 6 S at 2.40 Å.", "In HSE06 some of the charge is in a band at a charge of +1, so that state is left out.", "The defect's own relaxation in HSE06 gained 0.01 eV at 0, 0.01 eV at −1 and 0.00 eV at −2.", "At a charge of −2 the defect can capture a hole from the valence-band top, which frees 1.01 eV. The atoms then move, by 1.1 amu^½ Å in mass-weighted distance, and give 0.04 eV to phonons, so the emission peaks at 0.97 eV. They relax too little within the cell for the phonons' energy to be told from noise, but by a classical estimate the band is 0.11 eV wide at half its height at 300 K. As it came, that energy is 30 meV, for a Huang–Rhys factor of 1.4, which is only for information. The two states' parabolas cross 5.5 eV up, which is the classical barrier to capture without light. Any error in HSE06's gap passes into these energies. With so little relaxation the barrier can't be told from noise either. In our one test, HSE06 put the emission of C in GaN 0.6 eV too low.", "No charge more negative than −2 was calculated, though it may reach one, so a level may be missing. This Mg has four valence electrons fewer than the W that it replaces, so the defect could take electrons as far as a charge of −4, and may well have further acceptor levels. Each charge's spin was chosen at a k-point that splits degenerate levels, and in PBEsol unless another came close there, so a higher one may be the true one. Only the nearest neighbours are listed, so longer bonds may be left out.", "In r²SCAN another spin lay about as low at a charge of −1 and −2. The hybrid wasn't run with that spin, so such a charge may be more stable than it seems here.", "The functionals r²SCAN+rVV10 and HSE06 agree that this defect can turn negative (an acceptor level), and that it is stable at a charge of 0, −1 and −2. A level counts here however deep it is, and needn't dope the crystal. Further charges may be stable in each. Of the levels that can be compared, (−1/−2) differs most: r²SCAN+rVV10 and HSE06 put it 59% and 64% of the way up their gaps, and differ by 5% of the gap. These results aren't independent: the hybrid starts from r²SCAN+rVV10's structures and spins and tries no other charge, and r²SCAN+rVV10 takes HSE06's band edges. The defect wasn't calculated in DD-RSH-CAM.", "Across a series of dopants on W's site in this crystal, r²SCAN+rVV10, HSE06 and DD-RSH-CAM agree on the trend of the levels that all three give as values. Among 7 dopants, 22 pairs of those levels have the same charges and lie at least 5% of the gap apart in some functional, and all three put 22 of these pairs in the same order. That leaves out any level that one of them doesn't settle, on which they may agree less. On whether a dopant can turn positive, negative, both or neither anywhere in the gap, they agree for 7 of the 7 whose stable charges all three give."]}, "run_times": {"this_property": ["Our DFT code, r²SCAN single point, 2 runs (6 atoms): 5 s (98 k-points) and 5 s (432 k-points) on 4 vCPUs (AMD EPYC).", "Our DFT code, r²SCAN single point with band energies, 4 runs (6 atoms): from 4 s (98 k-points, bands at 7 k-points) to 5 s (98 k-points, bands at 21 k-points) on 4 vCPUs (AMD EPYC), summing to 18 s.", "Our DFT code, HSE06 single point with band energies (6 atoms, 243 k-points, bands at 4 k-points): 33 s on 16 vCPUs (AMD EPYC).", "Our DFT code, r²SCAN DFPT Γ-point phonons, permittivity and Born charges with their ground state (6 atoms, 243 k-points, further k-points of its own for the field's response): 18 s on 16 vCPUs (AMD EPYC).", "pydefect, finite-size charge corrections, 27 runs: 1 to 3 s each on 4 vCPUs (AMD EPYC), summing to 60 s.", "Its runs, timed or not, include those on the perfect crystal, and the semilocal search for the defect's structures."]}}